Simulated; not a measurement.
{"property": "binding of a point defect to a dislocation", "host": "ZnO", "host_structure": "wurtzite", "dislocation": "threading screw (c-type) dislocation", "burgers_vector": "[0001], 5.21 Å long", "line": "[0001]", "form": "a bonding from a further search", "defect": "Al in place of Zn", "series": ["Substitutes for Zn, and its vacancy, at the threading screw (c-type) dislocation in ZnO, by defect", "Al in place of Zn at the dislocations of ZnO, by dislocation"], "definition": "The defect's energy in the perfect crystal less that at its best place found at the core, each over the same cell without it, so that a positive value means attraction. The defect is defined by the atoms added and removed, and may take any shape. The main value has the Fermi level at the middle of each method's own gap, and on each side the charge that HSE06 makes stable there, among those found. The cores' own bands keep their filling.", "cell": "A periodic cell of 672 atoms, 10.4 Å long along the line, has two straight dislocations of opposite sign. Each lies 19 Å from the nearest other, and the cell was strained to cancel its mean stress, except along the line. One dislocation takes the defect.", "method": "Plane-wave PAW DFT in our DFT code, at 0 K, with no vibrations or spin–orbit coupling. Every run has a cutoff of 330 eV (the middle of its fade, and below the program's default for many elements) and Gaussian smearing of 0.01 eV. r²SCAN relaxed the structures, at its own lattice. The values in HSE06 and a dielectric-dependent r²SCAN hybrid (23.0% exact exchange, which is 1/ε∞ in r²SCAN) are single points on those. Each supercell's energy follows our DFT code's search for lower electronic states, magnetic ones included. The reference is a perfect supercell of 672 atoms with the same length along the line. Forces are under 0.02 eV/Å, at the k-point (¼, ¼, ¼). Charged cells have Kumagai and Oba's correction, with r²SCAN's static permittivity (a mean of 9.1), and the two cells are aligned by the potential at the atoms farthest from the cores. A charge counts only where our own test finds its carriers bound to the defect, and not spread through the cell or along a core. A carrier that only a hybrid's own relaxation would trap is missed.", "search": "At the core the learned potential PET-MAD made 62 relaxations, from unlike sites and from random leaps. At each charge of the main search another learned potential relaxed 42 starts. DFT relaxed 11 structures: the lowest of those and some sites picked for their strain or bonding, and at other charges its own lowest and some with a bond opened. The perfect crystal was searched likewise, with 3 in DFT.", "known_errors": "This kind of calculation missed its small check against measurements. In Si, r²SCAN binds neutral O 44% and neutral B 90% more strongly than measured, and neutral Au 53% more weakly, though measurements average over sites. A weaker check of sites, mostly against images of nitride alloys, passed with 9 of 10: in eight cases in GaN, AlN and diamond (four from one experiment) r²SCAN puts the solute on the observed side of the core, as its size alone would, and in GaN it picks the dislocation that gathers more Al, but not the one that gathers more Mg. Binding energies in other hosts, and the charge levels, are unchecked. In 15 repeats, a cell with 1.8 times the atoms changed r²SCAN's binding by 0.025 eV (3%) on average, and by up to 0.08 eV (20%) for a charged dopant in GaAs. In 5, a longer line changed it by 0.016 eV (1%) on average. In 29 random cases, two searches from different seeds, one twice as wide and neither with exchanges of atoms, gave main values within 0.05 eV in 25. For a vacancy and an interstitial in SiC they differed by 0.6 and 0.7 eV (19 and 66%). In 6 cases the energy at some charge differed by over 0.1 eV, so the other charges and the levels are less sure. On 67 bindings in 14 semiconductors, r²SCAN in VASP differed by 0.024 eV (2%) on average, and at most by 0.18 eV (43%), for Cu in InP. That leaves out five in which VASP ended in another spin state, and those in which it gave no value. In 58 tests of r²SCAN, PBEsol and RPBE on small cells, these settings gave forces within 0.5% of those at 600 eV with the default cores.", "charge": {"at_the_core": 1, "in_the_perfect_crystal": 1}, "binding_energy_eV": {"r²SCAN": 0.22, "HSE06": 0.3, "dielectric-dependent r²SCAN hybrid": 0.3}, "agreement": "All find attraction. They span 0.08 eV, or 29% of their mean size.", "by_charge": {"+1": {"r²SCAN at the core": "4 O at 1.75–1.78 Å, 0.0 μB", "r²SCAN in the perfect crystal": "4 O at 1.79 Å, 0.0 μB", "binding_eV": {"r²SCAN": 0.22, "HSE06": 0.3}}, "0": {"r²SCAN at the core": "leaves electrons in a band", "r²SCAN in the perfect crystal": "leaves electrons in a band"}, "−1": {"r²SCAN at the core": "leaves electrons in a band", "r²SCAN in the perfect crystal": "leaves electrons in a band"}}, "charge_levels": {"about": "Transitions between the charges that count, in eV above the perfect crystal's valence edge, so with no shallow, hydrogen-like ones. HSE06 has only the charges that r²SCAN makes stable in or near its gap, at the core or in the crystal. The core's are given only within the window in which the clean core stays neutral, as judged by the clean array's bands and by opening or forming a bond to trap two carriers, with like trials of one. Here it's narrowed by a deeper trap, which separate runs found by relaxing a guest's charged form without the guest.", "r²SCAN": {"crystal's_gap": 1.26, "in_the_perfect_crystal": "none found", "window": [0.1, 1.17], "at_the_core": "none found", "binding_eV_with_the_Fermi_level_at_the_window's_ends": [0.22, 0.22]}, "HSE06": {"crystal's_gap": 2.54, "in_the_perfect_crystal": "none found", "window": [0.81, 2.42], "at_the_core": "none found", "binding_eV_with_the_Fermi_level_at_the_window's_ends": [0.3, 0.3]}}, "by_place": {"about": "r²SCAN's binding at each unlike place that it relaxed, with the charge +1 there and in the perfect crystal.", "columns": ["x from the core's middle (Å)", "y", "the clean site's volume (% over the crystal's)", "nearest atoms", "binding (eV)"], "rows": [[-1.9, 2.1, -9.1, "4 O at 1.75–1.78 Å", 0.22], [-1.7, -1.9, -4.2, "4 O at 1.75–1.83 Å", 0.21], [1.7, 3.9, -4.9, "4 O at 1.76–1.79 Å", 0.15], [9.7, 10.3, 0.0, "4 O at 1.79 Å", 0.03, "between the dislocations"], [0.1, -1.2, 8.8, "4 O at 1.73–1.87 Å", 0.03]]}, "structures_in_r²SCAN": {"about": "Of the main states. Atoms are given in Å from the guest, with z along the line, and at the core y normal to {1-100}. The crystal's nearest neighbours are 1.97 Å apart. A Löwdin charge depends on its basis, and suits only a comparison of the two places.", "clean_core": {"period_ang": 10.42, "in_10.42_ang_of_line": {"rings_of_3_4_5_or_7_atoms": {"4": 4}, "atoms_without_their_four_usual_neighbours": {"O bonded to 3 Zn": 2, "Zn bonded to 3 O": 2}}, "shortest_and_longest_bonds_ang": {"Zn–O": [1.87, 2.15]}, "least_and_greatest_bond_angle_deg": [79, 162]}, "at_the_core": {"ang_from_the_core's_middle": 2.8, "clean_site's_Voronoi_volume_percent_over_the_crystal's": -9.1, "clean_site's_neighbours": {"O": 4}, "electron's_potential_energy_at_the_clean_site_over_the_far_atoms'_eV": -0.3, "nearest_atoms": "4 O at 1.75–1.78 Å", "ang_off_its_site": 0.16, "host_atoms_that_moved_over_0.3_bonds": 0, "Lowdin_charge_e": 1.01, "moment_added_to_the_cell_muB": 0.0, "charge_correction_eV": 0.06, "atoms": ["Al 0.00 0.00 0.00", "O -1.35 -1.08 -0.27", "O 1.57 -0.68 -0.43", "O 0.03 -0.02 1.76", "O 0.06 1.58 -0.82", "Zn 1.98 -0.55 1.60", "Zn -1.40 -1.11 -2.24", "Zn 1.44 -1.44 -2.19", "Zn -2.99 -0.19 0.42", "Zn -1.43 2.67 -0.04", "Zn 0.29 1.80 2.47", "Zn 1.86 2.52 -0.59", "O 0.32 -0.36 -3.21", "Zn 0.30 1.61 -2.87", "O 1.79 2.56 1.39", "O -3.01 1.58 -0.46", "Zn -1.19 -3.08 1.01", "Zn -1.20 -1.11 3.07", "O -1.41 2.61 1.93"]}, "in_the_perfect_crystal": {"nearest_atoms": "4 O at 1.79 Å", "ang_off_its_site": 0.03, "host_atoms_that_moved_over_0.3_bonds": 0, "Lowdin_charge_e": 1.1, "moment_added_to_the_cell_muB": 0.0, "charge_correction_eV": 0.06, "atoms": ["Al 0.00 0.00 0.00", "O 0.00 1.69 -0.58", "O -1.47 -0.85 -0.58", "O 1.47 -0.85 -0.58", "O 0.00 0.00 1.79", "Zn -1.62 -0.94 2.60", "Zn 0.00 1.88 2.60", "Zn 1.63 -0.94 2.60", "Zn -1.62 -0.93 -2.61", "Zn 0.00 1.87 -2.62", "Zn 1.62 -0.93 -2.62", "O 0.00 0.00 -3.22", "Zn -1.63 2.80 -0.01", "Zn 1.61 -2.81 -0.01", "Zn 1.63 2.80 -0.01", "Zn -3.24 0.01 -0.01", "Zn 3.24 0.01 -0.01", "Zn -1.61 -2.81 -0.01"]}}, "run_times": ["r²SCAN relaxation of the host alone in the dipole's cell, with a search for lower electronic states, in our DFT code (672 atoms): 1,068 s on 32 vCPUs (AMD EPYC).", "a search of a defect's sites and shapes, with the learned potential PET-MAD, 2 runs (672 atoms): 276 to 413 s each on 16 vCPUs (AMD EPYC).", "r²SCAN relaxation of the defect in the dipole's cell, with a search for lower electronic states, in our DFT code, 11 runs (672 atoms): 39 to 50 s each on one H100.", "relaxations with a learned potential, and not DFT, 6 runs (672 atoms): 4 to 15 s each on one shared H100.", "HSE06 single point of the defect in the dipole's cell, with a search for lower electronic states, in our DFT code, 2 runs (672 atoms): 84 to 87 s each on one H100.", "HSE06 single point of the host alone in the dipole's cell, with a search for lower electronic states, in our DFT code (672 atoms): 81 s on one H200.", "r²SCAN relaxation of carriers that the clean core traps, in the dipole's cell, with a search for lower electronic states, in our DFT code, 2 runs (672 atoms): 901 to 4,729 s each on 32 vCPUs (AMD EPYC).", "r²SCAN relaxation of carriers that the clean core traps, in the dipole's cell, with a search for lower electronic states, in our DFT code, 7 runs (672 atoms): 38 to 135 s each on one H100.", "r²SCAN relaxation of the host after the guest has left, in the dipole's cell, with a search for lower electronic states, in our DFT code (672 atoms): 42 s on one H100.", "HSE06 single point of carriers that the clean core traps, in the dipole's cell, with a search for lower electronic states, in our DFT code (672 atoms): 85 s on one H100.", "dielectric-dependent r²SCAN hybrid single point of the defect in the dipole's cell, with a search for lower electronic states, in our DFT code (672 atoms): 111 s on one H100.", "dielectric-dependent r²SCAN hybrid single point of the host alone in the dipole's cell, with a search for lower electronic states, in our DFT code (672 atoms): 113 s on one H100.", "r²SCAN relaxation of the host alone in the perfect supercell, with a search for lower electronic states, in our DFT code (672 atoms): 620 s on 32 vCPUs (AMD EPYC).", "r²SCAN relaxation of the defect in the perfect supercell, with a search for lower electronic states, in our DFT code, 3 runs (672 atoms): 38 to 49 s each on one H100.", "HSE06 single point of the defect in the perfect supercell, with a search for lower electronic states, in our DFT code (672 atoms): 83 s on one H100.", "HSE06 single point of the host alone in the perfect supercell, with a search for lower electronic states, in our DFT code (672 atoms): 86 s on one H200.", "dielectric-dependent r²SCAN hybrid single point of the defect in the perfect supercell, with a search for lower electronic states, in our DFT code (672 atoms): 108 s on one H100.", "dielectric-dependent r²SCAN hybrid single point of the host alone in the perfect supercell, with a search for lower electronic states, in our DFT code (672 atoms): 106 s on one H200."]}